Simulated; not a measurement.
{"reaction": "Sc(MeCp)3 + NH3 → Sc(MeCp)2(NH2) + MeCpH", "what": "Exchange of MeCp in tris(methylcyclopentadienyl)scandium with NH3, in the gas", "ligands": {"MeCp": "methylcyclopentadienyl", "NH2": "amido"}, "about": "Each species is calculated as one uncharged molecule in vacuum, in its lowest form found, whatever its form in a real solid, liquid or vapour. Molecules are chosen to fill series, and some have never been made.", "series": ["Exchange of X in ScX3 with NH3, in the gas", "Exchange of MeCp in Sc(MeCp)3 with a co-reactant, in the gas"], "method": {"program": "The DFT code, in Gaussian basis sets, with all electrons and scalar relativity (X2C).", "structures": "Shapes, conformers and spins were searched with the learned potential OrbMol-v2. The lowest few of each spin were then relaxed in PBE0-D3(BJ), which also gave the harmonic vibrations. That used x2c-TZVPPall on C and H, and the energies' basis on other atoms.", "energies": "Single points on those structures, each with a search for lower electronic states, in x2c-TZVPPall (quadruple zeta from K on) with added diffuse functions, and with no counterpoise correction. Open shells are unrestricted, and so is a singlet where that lowers it. Each species has the spin that is lowest in ωB97M-V, which is the main method. ωB97M(2) is a double hybrid.", "CCSD(T)": "On restricted Hartree–Fock orbitals, in x2c-TZVPPall, plus MP2's change on going to x2c-QZVPPall with added diffuse functions. Hf to Hg instead have cc-pwCVTZ-PP and cc-pwCVQZ-PP, with core potentials. The valence is correlated, with any shells just under it, and the rest is frozen. It isn't extrapolated to a complete basis.", "thermal_terms": "An ideal gas at 1 bar, of rigid rotors with PBE0-D3(BJ)'s unscaled harmonic vibrations. The entropy of modes under about 100 cm⁻¹ is damped by Grimme's formula. Only one conformer counts, so entropies and free energies of floppy molecules are rough. All the methods share these terms, and the spin–orbit shift.", "charges_and_bond_orders": "Intrinsic charges and spin populations come from the DFT code's own form of intrinsic atomic orbitals, and bond orders are Wiberg–Mayer indices in similar orbitals.", "spin_orbit_coupling": "Only degenerate radicals' first-order lowering is counted, from their PBE0 orbitals, or for a free atom from the DFT code's built-in PBE atom."}, "check_against_measurements": "This reaction counts as unchecked, as the check had too few cases like it. On 30 measured exchange enthalpies (nearly all the mean, per ligand, of replacing all of a centre's halides, methyls or hydrides with HF or water), ωB97M-V is off by a mean of 5 kJ/mol (11%), and passes the marks that were set beforehand.", "check_of_the_search": "Of 139 random reactions that were searched again, with 2.5 times the effort and other random starts, 0 of 263 species and 2 of 32 saddles came out over 4 kJ/mol lower. The largest fall in a barrier was 41 kJ/mol (13%). The reaction enthalpies moved by a mean of 0.1 kJ/mol (0.04%). That leaves out 1 whose repeat hadn't ended.", "products_less_reactants": {"enthalpy_at_298_K_kJ_per_mol": {"ωB97M-V": 13.0, "PBE0-D3(BJ)": 15.0, "r²SCAN-D4": 9.9, "ωB97M(2)": 17.2, "CCSD(T)": 11.0}, "agreement": "The 5 values agree on its sign. They span 7 kJ/mol, or 57% of ωB97M-V's.", "its_parts_kJ_per_mol": {"ωB97M-V electronic energy": 18.5, "spin–orbit shift": 0.0, "PBE0-D3(BJ) zero-point energy": -1.2, "heating to 298 K": -4.3}, "PBE0-D3(BJ)_entropy_at_298_K_J_per_mol_K": 53, "ωB97M-V_Gibbs_energy_at_1_bar_kJ_per_mol": {"298 K": -3, "500 K": -15, "700 K": -28}, "D3(BJ)_dispersion's_part_of_PBE0's_value_kJ_per_mol": 24.6}, "barrier": {"path": "One step, in the reactant's spin, in which one molecule of the co-reactant binds to the centre, and passes a hydrogen to the leaving ligand's donor atom. No other mechanism was searched, and one may be faster. Any complex of the two reactants isn't calculated here. Where a Lewis acid meets a base such as NH3 or H2O, the barrier from their complex can be higher by 100 kJ/mol or more.", "search": "It's the lowest found in 32 tries with the learned potential OrbMol-v2, refined in PBE0-D3(BJ). Only the potential's own saddle, which lies close by, was followed downhill to both sides.", "check_against_measurements": "This kind of step is unchecked, as the check had no such case. A check on 9 measured activation energies (of β-hydride elimination from alkyls of B, Al and Ga, and of the decay of SiH4, Si2H6 and GeH4) missed its marks, as only 5 gave a saddle in PBE0. With ωB97M-V added for such saddles, 9 of the same cases give one, and ωB97M-V is off by a mean of 10 kJ/mol (6.3%), and most on Si2H6, whose saddle lies under its products. Its changes between like molecules are 83% off, and too few are clear for a verdict.", "from_the_separate_reactants_to_the_saddle_without_tunnelling": {"enthalpy_at_298_K_kJ_per_mol": {"ωB97M-V": 24.9, "PBE0-D3(BJ)": 12.6, "r²SCAN-D4": 5.7, "ωB97M(2)": 28.2}, "agreement": "The 4 values agree on its sign. They span 22 kJ/mol, or 91% of ωB97M-V's.", "its_parts_kJ_per_mol": {"ωB97M-V electronic energy": 36.6, "spin–orbit shift": 0.0, "PBE0-D3(BJ) zero-point energy": -6.7, "heating to 298 K": -5.1}, "PBE0-D3(BJ)_entropy_at_298_K_J_per_mol_K": -148, "ωB97M-V_Gibbs_energy_at_1_bar_kJ_per_mol": {"298 K": 69, "500 K": 99, "700 K": 129}, "D3(BJ)_dispersion's_part_of_PBE0's_value_kJ_per_mol": -11.8}, "saddle_in_PBE0-D3(BJ)": {"imaginary_wavenumber_cm⁻¹": 918, "breaking": [{"bond": "N–H", "length_Å": 1.506, "order": 0.32}, {"bond": "Sc–C", "length_Å": 3.681, "order": 0.02}], "forming": [{"bond": "C–H", "length_Å": 1.286, "order": 0.51}, {"bond": "Sc–N", "length_Å": 2.118, "order": 0.65}], "moving_hydrogen's_intrinsic_charge_e": 0.26, "centre's_intrinsic_charge_e": 1.3, "atoms_Å": "Sc 0.000 0.000 0.000; C -0.405 0.512 -2.401; C -1.194 1.431 -1.679; C -2.681 1.548 -1.716; C -0.310 2.265 -0.962; C 1.015 1.879 -1.259; C 0.954 0.793 -2.149; H -0.781 -0.285 -3.024; H -2.987 2.343 -2.402; H -3.095 1.786 -0.735; H -3.147 0.625 -2.062; H -0.605 3.082 -0.321; H 1.912 2.338 -0.875; H 1.798 0.262 -2.561; C 0.019 1.414 2.037; C -0.774 0.299 2.379; C -2.217 0.327 2.760; C 0.066 -0.832 2.359; C 1.372 -0.415 2.027; C 1.345 0.975 1.829; H -0.328 2.434 1.981; H -2.794 1.002 2.126; H -2.667 -0.665 2.696; H -2.336 0.667 3.793; H -0.249 -1.846 2.553; H 2.239 -1.052 1.930; H 2.187 1.598 1.570; C -0.213 -3.629 -0.581; C -0.133 -3.396 -2.018; C -1.109 -3.913 -3.012; C 0.880 -2.508 -2.237; C 1.538 -2.223 -0.987; C 0.945 -2.983 -0.006; H -0.658 -4.522 -0.155; H -0.877 -3.557 -4.016; H -1.118 -5.007 -3.037; H -2.130 -3.597 -2.772; H 1.132 -2.068 -3.192; H 2.426 -1.613 -0.865; H 1.239 -3.041 1.030; N -1.664 -1.299 -0.168; H -0.998 -2.639 -0.342; H -2.279 -1.218 -0.968; H -2.260 -1.473 0.631"}}, "rates": {"method": "Transition-state theory for this one path, with no tunnelling or recrossing, for a free precursor molecule in 100 Pa of the co-reactant. It's capped where the step or its reverse would outrun the collisions of hard spheres 5 Å across. Where the two bind by over about 90 kJ/mol, most of the precursor can be held as their complex, and reacts more slowly than this. It's the forward rate alone, in the high-pressure limit, so a small molecule at a reactor's pressure can be far slower, and a surface far faster. The rates aren't checked against measurements, and an error of 10 kJ/mol changes one 8-fold at 300 °C. The methods share their entropies, whose error can be tenfold too, and isn't in the spread.", "200 °C": {"log10_of_the_rate_per_s": {"ωB97M-V": -0.5, "PBE0-D3(BJ)": 0.8, "r²SCAN-D4": 1.6, "ωB97M(2)": -0.9}, "spread_across_methods_in_powers_of_ten": 2.5, "in_ωB97M-V": {"set_by": "the saddle", "ΔH_kJ_per_mol": 26, "log10_of_the_prefactor_of_exp(−ΔH/RT)_per_s": 2.3}}, "300 °C": {"log10_of_the_rate_per_s": {"ωB97M-V": 0.0, "PBE0-D3(BJ)": 1.1, "r²SCAN-D4": 1.8, "ωB97M(2)": -0.3}, "spread_across_methods_in_powers_of_ten": 2.1, "in_ωB97M-V": {"set_by": "the saddle", "ΔH_kJ_per_mol": 27, "log10_of_the_prefactor_of_exp(−ΔH/RT)_per_s": 2.4}}, "400 °C": {"log10_of_the_rate_per_s": {"ωB97M-V": 0.4, "PBE0-D3(BJ)": 1.4, "r²SCAN-D4": 1.9, "ωB97M(2)": 0.2}, "spread_across_methods_in_powers_of_ten": 1.7, "in_ωB97M-V": {"set_by": "the saddle", "ΔH_kJ_per_mol": 28, "log10_of_the_prefactor_of_exp(−ΔH/RT)_per_s": 2.6}}}, "species": [{"species": "Sc(MeCp)3", "name": "tris(methylcyclopentadienyl)scandium", "formula": "C18H21Sc", "spin": "singlet", "starts_relaxed": {"by the learned potential": 40, "by DFT, until clearly higher": 2}, "in_PBE0-D3(BJ)": {"bonds_to_the_centre": [{"ligand": "MeCp", "count": 3, "binds": "by 5 of its 5 possible donor atoms", "distances_Å": {"Sc–C": [2.497, 2.502, 2.564, 2.592, 2.649]}, "sum_of_those_bonds'_orders": 0.96, "ligand's_intrinsic_charge_e": -0.44}], "angles_degrees": {"MeCp–Sc–MeCp": [120]}, "centre's_charge_e": {"intrinsic": 1.32, "Bader": 1.82}, "dipole_moment_D": 0.82, "highest_filled_level_eV": -5.19, "orbital_gap_eV": 3.87, "zero_point_energy_kJ_per_mol": 881.1, "entropy_at_298_K_J_per_mol_K": 575, "strongest_harmonic_infrared_bands_[cm⁻¹,km/mol]": [[330, 114], [798, 282], [806, 75], [873, 117], [3040, 99]], "atoms_Å": "Sc 0.000 0.000 0.000; C -0.693 0.794 -2.270; C -1.369 1.691 -1.409; C -2.849 1.819 -1.268; C -0.390 2.495 -0.802; C 0.877 2.070 -1.234; C 0.689 1.030 -2.168; H -1.174 0.077 -2.916; H -3.261 2.472 -2.042; H -3.128 2.246 -0.303; H -3.349 0.852 -1.364; H -0.580 3.268 -0.074; H 1.827 2.488 -0.931; H 1.468 0.517 -2.708; C -1.023 1.344 1.846; C -1.316 0.014 2.232; C -2.680 -0.583 2.346; C -0.097 -0.592 2.580; C 0.943 0.326 2.363; C 0.366 1.539 1.933; H -1.758 2.082 1.568; H -3.355 -0.194 1.580; H -2.655 -1.670 2.252; H -3.127 -0.352 3.316; H 0.022 -1.615 2.900; H 1.995 0.147 2.529; H 0.899 2.451 1.717; C -0.326 -2.463 0.302; C -0.763 -2.254 -1.028; C -2.153 -2.460 -1.534; C 0.372 -1.922 -1.787; C 1.487 -1.870 -0.935; C 1.059 -2.233 0.360; H -0.958 -2.780 1.117; H -2.347 -1.871 -2.432; H -2.324 -3.509 -1.792; H -2.899 -2.187 -0.785; H 0.371 -1.683 -2.838; H 2.499 -1.629 -1.225; H 1.688 -2.322 1.231"}}, {"species": "NH3", "name": "ammonia", "formula": "H3N", "smiles": "N", "spin": "singlet"}, {"species": "Sc(MeCp)2(NH2)", "name": "amidobis(methylcyclopentadienyl)scandium", "formula": "C12H16NSc", "spin": "singlet", "starts_relaxed": {"by the learned potential": 32, "by DFT, until clearly higher": 3}, "in_PBE0-D3(BJ)": {"bonds_to_the_centre": [{"ligand": "MeCp", "count": 1, "binds": "by 5 of its 5 possible donor atoms", "distances_Å": {"Sc–C": [2.455, 2.467, 2.471, 2.475, 2.503]}, "sum_of_those_bonds'_orders": 0.99, "ligand's_intrinsic_charge_e": -0.44}, {"ligand": "MeCp", "count": 1, "binds": "by 5 of its 5 possible donor atoms", "distances_Å": {"Sc–C": [2.455, 2.457, 2.477, 2.479, 2.516]}, "sum_of_those_bonds'_orders": 0.98, "ligand's_intrinsic_charge_e": -0.44}, {"ligand": "NH2", "count": 1, "distances_Å": {"Sc–N": 2.002}, "bond_order": 0.97, "relaxed_force_constant_N_per_m": 255, "ligand's_intrinsic_charge_e": -0.41}], "angles_degrees": {"MeCp–Sc–MeCp": [138], "MeCp–Sc–N": [111]}, "centre's_charge_e": {"intrinsic": 1.29, "Bader": 1.86}, "dipole_moment_D": 0.21, "highest_filled_level_eV": -6.23, "orbital_gap_eV": 5.21, "zero_point_energy_kJ_per_mol": 653.8, "entropy_at_298_K_J_per_mol_K": 507, "strongest_harmonic_infrared_bands_[cm⁻¹,km/mol]": [[511, 96], [613, 77], [796, 212], [1553, 63], [3044, 67]], "atoms_Å": "Sc 0.000 0.000 0.000; C 2.106 1.045 -0.762; C 1.114 1.507 -1.660; C 0.713 2.925 -1.883; C 0.636 0.382 -2.361; C 1.336 -0.763 -1.913; C 2.257 -0.346 -0.934; H 2.672 1.665 -0.080; H 1.418 3.424 -2.554; H -0.273 2.993 -2.346; H 0.685 3.491 -0.951; H -0.141 0.398 -3.112; H 1.196 -1.774 -2.267; H 2.938 -0.983 -0.390; C -0.975 -1.980 1.124; C -1.369 -0.880 1.919; C -2.765 -0.450 2.207; C -0.192 -0.313 2.451; C 0.916 -1.070 2.010; C 0.429 -2.106 1.190; H -1.647 -2.624 0.573; H -3.171 -1.000 3.061; H -2.810 0.612 2.456; H -3.424 -0.631 1.357; H -0.155 0.553 3.097; H 1.951 -0.885 2.256; H 1.023 -2.856 0.690; N -1.591 1.185 -0.264; H -2.422 1.233 0.308; H -1.707 1.855 -1.012"}}, {"species": "MeCpH", "name": "1-methylcyclopentadiene", "formula": "C6H8", "smiles": "CC1=CC=CC1", "spin": "singlet"}], "run_times": ["search over shapes, conformers and spins, with the learned potential OrbMol-v2, 4 runs (4 to 40 atoms): 11 to 344 s each on 4 vCPUs (AMD EPYC).", "PBE0-D3(BJ) relaxations and vibrations, in the DFT code, 2 runs (30 to 40 atoms): 343 to 1,259 s each on 16 vCPUs (AMD EPYC, Intel Xeon).", "single points in four functionals, with PBE0's charges and bond orders, in the DFT code, 4 runs (30 to 44 atoms): 225 to 459 s each on 16 vCPUs (AMD EPYC, Intel Xeon).", "PBE0-D3(BJ) relaxations and vibrations, in the DFT code, 2 runs (4 to 14 atoms): 7 to 38 s each on 4 vCPUs (AMD EPYC).", "single points in four functionals, with PBE0's charges and bond orders, in the DFT code, 2 runs (4 to 14 atoms): 15 to 54 s each on 4 vCPUs (AMD EPYC).", "PBE0-D3(BJ) relaxation along soft imaginary modes, and vibrations, in the DFT code (30 atoms): 361 s on 16 vCPUs (AMD EPYC).", "CCSD(T) in a triple-zeta basis, and MP2 in a quadruple-zeta one, in the DFT code (40 atoms): 213 s on one H200.", "CCSD(T) in a triple-zeta basis, and MP2 in a quadruple-zeta one, in the DFT code (4 atoms): 3 s on 4 vCPUs (AMD EPYC).", "CCSD(T) in a triple-zeta basis, and MP2 in a quadruple-zeta one, in the DFT code (30 atoms): 85 s on one H100.", "CCSD(T) in a triple-zeta basis, and MP2 in a quadruple-zeta one, in the DFT code (14 atoms): 27 s on 16 vCPUs (AMD EPYC).", "search for the saddle point, with the learned potential OrbMol-v2 (44 atoms): 2,636 s on 4 vCPUs (AMD EPYC).", "PBE0-D3(BJ) saddle search and vibrations, in the DFT code (44 atoms): 585 s on 16 vCPUs (AMD EPYC)."]}